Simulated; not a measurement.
{"formula": "BaHf(BO3)2", "space_group": "R-3", "property": "band gap", "method": {"name": "HSE06, without phonons or spin–orbit coupling, but for the values that name the coupling", "program": "dft"}, "notes": ["The change that spin–orbit coupling makes to the gap is from HSE06 made self-consistent with it.", "Coordinates of k are in the reciprocal axes of the conventional cell."], "structure": {"cell": {"a": 5.163, "c": 16.93}, "sites": [["Ba", "3a", 0, 0, 0], ["Hf", "3b", 0, 0, 0.5], ["B", "6c", 0, 0, 0.2377], ["O", "18f", 0.0333, 0.4618, 0.9061]], "relaxed_in": "r²SCAN", "starting_structure": "a calculated one from the Alexandria database"}, "values": {"band_gap_eV": 6.61, "gap_type": "direct", "valence_top_at": "zone-boundary point k = (0, 0, 1.5)", "conduction_bottom_at": "zone-boundary point k = (0, 0, 1.5)", "least_direct_gap_eV": 6.61, "band_gap_with_spin_orbit_eV": 6.6, "least_direct_gap_with_spin_orbit_eV": 6.6}, "ground_state": {"method": "r²SCAN", "program": "dft", "energy_above_hull_meV_per_atom": 0, "band_gap_eV": 5.42, "band_gap_with_spin_orbit_eV": 5.4, "magnetic_order": "none"}, "notes_on_the_results": {"on_the_method": {"known_error": "In our tests on 19 crystals other than halides to which it gave over 6 eV, HSE06 missed the measured gap, mostly an edge of absorption, by 0.65 eV on average, and was usually too narrow."}}, "run_times": {"this_property": ["HSE06 single point with band energies (10 atoms, 50 k-points, bands at 2 k-points): 11 s on 16 vCPUs (AMD EPYC).", "HSE06 single point (10 atoms, 32 k-points): 6 s on 16 vCPUs (AMD EPYC).", "HSE06+SOC single point (10 atoms, 32 k-points): 22 s on 16 vCPUs (AMD EPYC).", "Together these used 10 vCPU-minutes."]}}